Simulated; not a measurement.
{"reaction": "AlMe2(GeH3) → AlMe2 + GeH3", "what": "Loss of GeH3 from (germyl)dimethylaluminium as a radical, in the gas", "ligands": {"Me": "methyl", "GeH3": "germyl"}, "about": "Each species is calculated as one uncharged molecule in vacuum, in its lowest form found, whatever its form in a real solid, liquid or vapour. Molecules are chosen to fill series, and some have never been made.", "series": ["Loss of GeH3 from MMe2(GeH3) as a radical, in the gas", "Loss of X from AlMe2X as a radical, in the gas"], "method": {"program": "The DFT code, in Gaussian basis sets, with all electrons and scalar relativity (X2C).", "structures": "Shapes, conformers and spins were searched with the learned potential OrbMol-v2. The lowest few of each spin were then relaxed in PBE0-D3(BJ), which also gave the harmonic vibrations. That used x2c-TZVPPall on C and H, and the energies' basis on other atoms.", "energies": "Single points on those structures, each with a search for lower electronic states, in x2c-TZVPPall (quadruple zeta from K on) with added diffuse functions, and with no counterpoise correction. Open shells are unrestricted, and so is a singlet where that lowers it. Each species has the spin that is lowest in ωB97M-V, which is the main method. ωB97M(2) is a double hybrid.", "CCSD(T)": "On restricted Hartree–Fock orbitals, in x2c-TZVPPall, plus MP2's change on going to x2c-QZVPPall with added diffuse functions. Hf to Hg instead have cc-pwCVTZ-PP and cc-pwCVQZ-PP, with core potentials. The valence is correlated, with any shells just under it, and the rest is frozen. It isn't extrapolated to a complete basis.", "thermal_terms": "An ideal gas at 1 bar, of rigid rotors with PBE0-D3(BJ)'s unscaled harmonic vibrations. The entropy of modes under about 100 cm⁻¹ is damped by Grimme's formula. Only one conformer counts, so entropies and free energies of floppy molecules are rough. All the methods share these terms, and the spin–orbit shift.", "charges_and_bond_orders": "Intrinsic charges and spin populations come from the DFT code's own form of intrinsic atomic orbitals, and bond orders are Wiberg–Mayer indices in similar orbitals.", "spin_orbit_coupling": "Only degenerate radicals' first-order lowering is counted, from their PBE0 orbitals, or for a free atom from the DFT code's built-in PBE atom."}, "check_against_measurements": "This reaction counts as unchecked, as the check had too few cases like it. On 36 measured main-group bond enthalpies (nearly all to H, halogens or alkyls, and none of them to Ga or In), ωB97M-V is off by a mean of 10 kJ/mol (3.1%), and passes the marks that were set beforehand.", "check_of_the_search": "Of 139 random reactions that were searched again, with 2.5 times the effort and other random starts, 0 of 263 species and 2 of 32 saddles came out over 4 kJ/mol lower. The largest fall in a barrier was 41 kJ/mol (13%). The reaction enthalpies moved by a mean of 0.1 kJ/mol (0.04%). That leaves out 1 whose repeat hadn't ended.", "products_less_reactants": {"enthalpy_at_298_K_kJ_per_mol": {"ωB97M-V": 292.3, "PBE0-D3(BJ)": 281.4, "r²SCAN-D4": 274.0, "ωB97M(2)": 293.6, "CCSD(T)": 294.3}, "agreement": "The 5 values agree on its sign. They span 20 kJ/mol, or 7% of ωB97M-V's.", "its_parts_kJ_per_mol": {"ωB97M-V electronic energy": 301.1, "spin–orbit shift": 0.0, "PBE0-D3(BJ) zero-point energy": -10.0, "heating to 298 K": 1.2}, "PBE0-D3(BJ)_entropy_at_298_K_J_per_mol_K": 141, "ωB97M-V_Gibbs_energy_at_1_bar_kJ_per_mol": {"298 K": 250, "500 K": 220, "700 K": 191}, "D3(BJ)_dispersion's_part_of_PBE0's_value_kJ_per_mol": 5.6}, "the_broken_bond_in_PBE0-D3(BJ)": {"ligand": "GeH3", "distances_Å": {"Al–Ge": 2.476}, "bond_order": 0.92, "relaxed_force_constant_N_per_m": 124, "ligand's_intrinsic_charge_e": -0.21, "ligand's_Bader_charge_e": -0.68, "electronic_energy_to_part_the_unrelaxed_fragments_kJ_per_mol": 296, "their_relaxation_afterwards_kJ_per_mol": {"the rest": -1, "the ligand": -6}}, "ceilings_on_the_rate": {"method": "A rough ceiling, as no path was searched: the equilibrium constant, times the rate at which the two products would rejoin if every collision of hard spheres 5 Å across did so, and at most kT/h. A barrier to rejoining, a change of spin or the need to line up makes the real rate lower, perhaps by powers of ten. It's the forward rate alone, in the high-pressure limit, so a small molecule at a reactor's pressure can be far slower, and a surface far faster. The rates aren't checked against measurements, and an error of 10 kJ/mol changes one 8-fold at 300 °C. The methods share their entropies, whose error can be tenfold too, and isn't in the spread.", "200 °C": {"log10_of_the_rate_per_s": {"ωB97M-V": -14.9, "PBE0-D3(BJ)": -13.7, "r²SCAN-D4": -12.9, "ωB97M(2)": -15.1, "CCSD(T)": -15.1}, "spread_across_methods_in_powers_of_ten": 2.2, "in_ωB97M-V": {"set_by": "the products' parting", "ΔH_kJ_per_mol": 291, "log10_of_the_prefactor_of_exp(−ΔH/RT)_per_s": 17.2}}, "300 °C": {"log10_of_the_rate_per_s": {"ωB97M-V": -9.3, "PBE0-D3(BJ)": -8.3, "r²SCAN-D4": -7.6, "ωB97M(2)": -9.4, "CCSD(T)": -9.5}, "spread_across_methods_in_powers_of_ten": 1.8, "in_ωB97M-V": {"set_by": "the products' parting", "ΔH_kJ_per_mol": 289, "log10_of_the_prefactor_of_exp(−ΔH/RT)_per_s": 17.1}}, "400 °C": {"log10_of_the_rate_per_s": {"ωB97M-V": -5.4, "PBE0-D3(BJ)": -4.5, "r²SCAN-D4": -3.9, "ωB97M(2)": -5.5, "CCSD(T)": -5.5}, "spread_across_methods_in_powers_of_ten": 1.6, "in_ωB97M-V": {"set_by": "the products' parting", "ΔH_kJ_per_mol": 288, "log10_of_the_prefactor_of_exp(−ΔH/RT)_per_s": 17.0}}}, "species": [{"species": "AlMe2(GeH3)", "name": "(germyl)dimethylaluminium", "formula": "C2H9AlGe", "spin": "singlet", "starts_relaxed": {"by the learned potential": 16, "by DFT, until clearly higher": 1}, "in_PBE0-D3(BJ)": {"bonds_to_the_centre": [{"ligand": "Me", "count": 2, "distances_Å": {"Al–C": 1.954}, "bond_order": 0.85, "relaxed_force_constant_N_per_m": 226, "ligand's_intrinsic_charge_e": -0.37}, {"ligand": "GeH3", "count": 1, "distances_Å": {"Al–Ge": 2.476}, "bond_order": 0.92, "relaxed_force_constant_N_per_m": 124, "ligand's_intrinsic_charge_e": -0.21}], "angles_degrees": {"C–Al–C": [121], "C–Al–Ge": [119, 120]}, "centre's_charge_e": {"intrinsic": 0.96, "Bader": 2.19}, "dipole_moment_D": 1.58, "highest_filled_level_eV": -7.12, "orbital_gap_eV": 5.81, "zero_point_energy_kJ_per_mol": 245.1, "entropy_at_298_K_J_per_mol_K": 400, "strongest_harmonic_infrared_bands_[cm⁻¹,km/mol]": [[704, 70], [736, 264], [802, 86], [2091, 116], [2107, 284]], "atoms_Å": "Al 0.000 0.000 0.000; C 1.177 0.709 -1.390; H 1.051 0.202 -2.349; H 2.232 0.658 -1.107; H 0.946 1.767 -1.560; C 0.482 0.127 1.889; H 0.312 1.151 2.243; H -0.102 -0.536 2.530; H 1.543 -0.084 2.051; Ge -2.190 -0.967 -0.633; H -3.324 0.062 -0.491; H -2.263 -1.463 -2.083; H -2.610 -2.153 0.248"}}, {"species": "AlMe2", "name": "dimethylaluminium", "formula": "C2H6Al", "spin": "doublet", "⟨S²⟩_in_ωB97M-V": 0.751, "starts_relaxed": {"by the learned potential": 16, "by DFT, until clearly higher": 1}, "in_PBE0-D3(BJ)": {"bonds_to_the_centre": [{"ligand": "Me", "count": 2, "distances_Å": {"Al–C": 1.969}, "bond_order": 0.87, "relaxed_force_constant_N_per_m": 207, "ligand's_intrinsic_charge_e": -0.38}], "angles_degrees": {"C–Al–C": [118]}, "centre's_charge_e": {"intrinsic": 0.76, "Bader": 1.49}, "centre's_intrinsic_spin_population": 0.82, "dipole_moment_D": 0.43, "highest_filled_level_eV": -4.98, "orbital_gap_eV": 3.22, "zero_point_energy_kJ_per_mol": 182.5, "entropy_at_298_K_J_per_mol_K": 312, "strongest_harmonic_infrared_bands_[cm⁻¹,km/mol]": [[672, 60], [738, 74], [1185, 15], [3021, 20], [3096, 20]], "atoms_Å": "Al 0.000 0.000 0.000; C 1.318 0.238 1.444; H 0.907 0.658 2.362; H 1.767 -0.732 1.685; H 2.128 0.891 1.100; C 0.656 -0.666 -1.733; H 1.182 -1.616 -1.586; H -0.125 -0.820 -2.479; H 1.383 0.043 -2.143"}}, {"species": "GeH3", "name": "germyl radical", "formula": "H3Ge", "smiles": "[GeH3]", "spin": "doublet", "⟨S²⟩_in_ωB97M-V": 0.751}], "run_times": ["search over shapes, conformers and spins, with the learned potential OrbMol-v2, 3 runs (4 to 13 atoms): 14 to 34 s each on 4 vCPUs (AMD EPYC).", "PBE0-D3(BJ) relaxations and vibrations, in the DFT code, 3 runs (4 to 13 atoms): 30 to 221 s each on 4 vCPUs (AMD EPYC).", "single points in four functionals, with PBE0's charges and bond orders, in the DFT code, 3 runs (4 to 13 atoms): 15 to 148 s each on 4 vCPUs (AMD EPYC).", "CCSD(T) in a triple-zeta basis, and MP2 in a quadruple-zeta one, in the DFT code (13 atoms): 43 s on 16 vCPUs (AMD EPYC).", "CCSD(T) in a triple-zeta basis, and MP2 in a quadruple-zeta one, in the DFT code (9 atoms): 18 s on 8 vCPUs (AMD EPYC).", "CCSD(T) in a triple-zeta basis, and MP2 in a quadruple-zeta one, in the DFT code (4 atoms): 16 s on 4 vCPUs (AMD EPYC).", "PBE0-D3(BJ) single points of the two unrelaxed fragments, in the DFT code (9 atoms): 12 s on 4 vCPUs (AMD EPYC)."]}